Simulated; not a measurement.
{"formula": "P2S7", "space_group": "P2_1/c", "property": "point defect", "of": {"defect": "O on S's site", "site": ["S", "4e", 0.4476, 0.0969, 0.6187]}, "method": {"name": "r²SCAN+rVV10 supercell at one k-point, searched from several starting structures in PBEsol, corrected for its size, and set against HSE06's band edges", "program": "VASP 6.6.1, with our DFT code for the band edges and the permittivity, and pydefect 0.10.1 for the correction"}, "notes": ["An electron that might trap itself beside it wasn't sought. Only the nearest neighbours are listed, so longer bonds may be left out.", "The remaining notes are on the crystal's structure and ground state.", "The gap in r²SCAN+rVV10 is typically 20 to 30% too narrow, by our tests."], "caution": "Some of these results are doubtful; see the notes after them.", "values": {"stable_charges": null, "transition_levels": null, "formation_energy_with_fermi_level_at_valence_band_top_eV": null, "formation_energy_with_fermi_level_in_mid_gap_eV": null}, "structure": {"cell": {"a": 6.506, "b": 10.755, "c": 12.64, "beta": 93.64}, "sites": [["P", "4e", 0.02, 0.1824, 0.1005], ["P", "4e", 0.3432, 0.7059, 0.8197], ["S", "4e", 0.0325, 0.6461, 0.8224], ["S", "4e", 0.0766, 0.2204, 0.9414], ["S", "4e", 0.1533, 0.6571, 0.1058], ["S", "4e", 0.2336, 0.0708, 0.1548], ["S", "4e", 0.2875, 0.6205, 0.3942], ["S", "4e", 0.404, 0.7404, 0.6605], ["S", "4e", 0.4476, 0.0969, 0.6187]], "relaxed_in": "r²SCAN+rVV10", "starting_structure": "a calculated one from the Materials Project"}, "ground_state": {"method": "r²SCAN+rVV10", "program": "our DFT code", "energy_above_hull_meV_per_atom": 0, "magnetic_order": "none"}, "notes_on_the_results": {"notes": ["Charges from +2 to −2 were calculated, in a supercell of 72 atoms whose images lie 12.6 Å apart. There, at one mean-value k-point, away from Γ, VASP relaxed 20 defect structures with PBEsol, and then, with r²SCAN+rVV10, the best at each charge that the defect held. A relaxation stops, often at its first step in the second functional, once it is predicted to gain under 4 meV more in the first or 8 meV in the second, and that gain is counted. One that runs out of steps may have up to 50 meV left. The size correction (after Kumagai and Oba) uses a static permittivity of 4.6 to 6.9 by axis. Of three sites it is on the one that is lowest at a charge of 0, by 0.01 and 0.66 eV in PBEsol. Its other charges were started only there, and on another site its levels may differ. Of the seven sites that S has, only three were calculated.", "The band edges are HSE06's, by our DFT code, 3.0 eV apart. Aligned by the mean electrostatic potential, HSE06's valence-band top lies 0.37 eV below r²SCAN+rVV10's, and its conduction-band bottom 0.34 eV above r²SCAN+rVV10's, whose gap is 2.26 eV with the supercell's settings. Unless it is said below, a deep level stays put while those edges move, so its depth changes by that edge's shift.", "The defect's levels aren't settled, since at a charge of +1 the whole cell rearranged. Started from the same rearrangement, the perfect supercell gains nothing that matters in PBEsol, so the rearrangement is the defect's own, and reaches too far for this cell.", "The study goes on without counting those runs of the defect, so none of the numbers below is settled. That leaves no calculated state at a charge of +1, though one there may be stable. It may lie far lower, so any formation energy below may be far too high, and any charge beyond those that were calculated is a guess. The states that are counted give no level in the gap.", "At a charge of 0, it has 1 P at 1.48 Å, where S had 1 P at 1.92 Å, and lies 0.5 Å off the site.", "Formation energy, not settled: 0.49 eV with the Fermi level in mid-gap (0.49 eV at the valence-band top and 0.49 eV at the conduction-band bottom), under the conditions of growth that favour the defect most, with chemical potentials, counted from the elements at 0 K, of −2.72 eV for O and 0.00 eV for S, in equilibrium with elemental S and solid P₂O₅ from the Materials Project.", "At a charge of +1 at least one starting structure didn't settle, or rearranged the whole cell, and is left out.", "These further numbers aren't settled. A state at a charge of +1 isn't counted, since the whole cell rearranged. If it is counted, then by r²SCAN+rVV10's own states, at +2, +1, 0, −1 and −2, the uncounted state at a charge of +1 misses being stable by 0.70 eV."], "on_the_method": {"known_error": "This sort of defect wasn't checked systematically, but donors' levels deeper than 0.1 eV were 0.4 eV from measured ones on average, and anion vacancies' 0.6 eV; formation energies were 0.5 eV off for Schottky and Frenkel pairs, nearly all in halides, and a like calculation of neutral oxygen vacancies was 0.8 eV off."}}, "run_times": {"this_property": ["Our DFT code, r²SCAN single point (36 atoms, 12 k-points): 14 s on 4 vCPUs (AMD EPYC).", "Our DFT code, r²SCAN single point (36 atoms, 54 k-points): 11 s on 16 vCPUs (AMD EPYC).", "Our DFT code, r²SCAN single point with band energies, 3 runs (36 atoms, 12 k-points): from 10 s (bands at 9 k-points) to 25 s (bands at 61 k-points) on 16 vCPUs (AMD EPYC), summing to 51 s.", "Our DFT code, HSE06 single point with band energies (36 atoms, 8 k-points, bands at 2 k-points): 2.9 min on 32 vCPUs (AMD EPYC).", "Our DFT code, r²SCAN single point with band energies (36 atoms, 24 k-points, bands at 4 k-points): 12 s on 16 vCPUs (AMD EPYC).", "Our DFT code, r²SCAN DFPT Γ-point phonons, permittivity and Born charges with their ground state (36 atoms, 24 k-points, further k-points of its own for the field's response): 3.0 min on 16 vCPUs (AMD EPYC).", "pydefect, finite-size charge corrections, 17 runs: 2 to 3 s each on 4 vCPUs (AMD EPYC), summing to 46 s.", "Its runs, timed or not, include those on the perfect crystal, and any on an element, but not those behind its hull of competing phases."]}}